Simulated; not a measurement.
{"formula": "UFe4P12", "space_group": "Im-3", "property": "a calculation that gave no result", "of": {"calculation": "a core-hole calculation", "settings": {"element": "Fe", "functional": "hse06"}}, "method": {"name": "a core-hole calculation in HSE06, for the crystal as relaxed in r²SCAN", "program": "dft"}, "notes": ["The remaining notes are on the crystal's structure and ground state.", "A partly filled 5f shell has several states in r²SCAN, and a calculation can end in one that is up to 0.1 eV per atom above the lowest, with another gap and another ranking of the magnetic orders.", "The ground state's moments on uranium are the spins alone, without the orbital moments that spin–orbit coupling brings. The real moments on uranium, and their order, may be quite different, or they may vanish.", "r²SCAN can choose the wrong magnetic order, or give one to a crystal that really has none."], "caution": "The crystal's structure or ground state is in some doubt; see the notes after the results.", "structure": {"cell": {"a": 7.746}, "sites": [["U", "2a", 0, 0, 0], ["Fe", "8c", 0.25, 0.25, 0.25], ["P", "24g", 0, 0.1511, 0.35]], "relaxed_in": "r²SCAN", "starting_structure": "a calculated one from the Materials Project"}, "ground_state": {"method": "r²SCAN", "program": "dft", "energy_above_hull_meV_per_atom": 0, "magnetic_order": "ferromagnetic", "kind_of_order_is_decided_in_this_method": false}, "notes_on_the_results": {"notes": ["The electrons did not reach self-consistency.", "The remaining notes are on the crystal's structure and ground state.", "In r²SCAN, a gap as narrow as this crystal's is often half the real one, or less."]}, "run_times": {"this_calculation": ["HSE06 single point (34 atoms, 18 k-points, spin-polarised): 25 min on 16 vCPUs (AMD EPYC).", "PBEsol+U DFPT permittivity and Born charges with their ground state (34 atoms, 96 k-points, 768-point k-mesh for the field's response in a reduced basis, spin-polarised): 42 min on 32 vCPUs (Intel Xeon).", "pydefect, image-charge correction: 2 s on 4 vCPUs (Intel Xeon).", "HSE06 ΔSCF core-level binding energy from a ground state and a core-hole run, with its SCF unconverged (102 atoms, 6 k-points, spin-polarised): 18 min on 32 vCPUs (Intel Xeon).", "Together these used 39 vCPU-hours."]}}